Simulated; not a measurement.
{"formula": "PrCuS2", "space_group": "P2_1/c", "property": "large polarons", "method": {"name": "r²SCAN, by Fröhlich's model and Feynman's solution of it, from the band masses, the Born charges and the vibrations at Γ", "program": "our DFT code", "known_error": "In our tests on six simple semiconductors and halides, the electrons' coupling lay within 20% of the value that follows from measurements in five (listed by Devreese, arXiv:cond-mat/0004497) and was half of it in CuCl (whose measured phonon we took from memory), and holes, edges of d or f bands and compounds of Pb, Bi or Po weren't tested; none of those tests used our PAW files with 4f in the core."}, "notes": ["With 4f held in the core, the band edges are those of the other electrons, and the real crystal may have a 4f level between them.", "Masses are in electron masses, at the polar phonons' energy from each band edge, and α is the Fröhlich coupling. The model leaves out short-range forces, which can trap a carrier whatever its α.", "The remaining notes are on the crystal's structure and ground state.", "Pr is calculated as trivalent, with its 4f electrons held in the core, so their moment and levels are left out. Its PAW file is pslibrary's, regenerated with an added f projector that was set by agreement with VASP.", "r²SCAN puts Cu's and Ag's filled d levels too high, so such a compound's gap is typically 0.6 to 1.1 eV too narrow, and can close."], "caution": "Some of these results are doubtful; see the notes after them.", "structure": {"cell": {"a": 6.564, "b": 7.242, "c": 6.899, "beta": 97.8}, "sites": [["Pr", "4e", 0.1906, 0.052, 0.3013], ["Cu", "4e", 0.4243, 0.66, 0.4468], ["S", "4e", 0.0886, 0.7253, 0.4983], ["S", "4e", 0.4136, 0.1157, 0.725]], "relaxed_in": "r²SCAN", "starting_structure": "a measured one from the Crystallography Open Database"}, "values": {"electron_frohlich_coupling": 0.888, "electron_polaron_binding_meV": 28, "electron_polaron_mass_m_e": 0.52, "hole_frohlich_coupling": 1.06, "hole_polaron_binding_meV": 34, "hole_polaron_mass_m_e": 0.71, "mean_longitudinal_polar_phonon_meV": 32}, "ground_state": {"method": "r²SCAN", "program": "our DFT code", "energy_above_hull_meV_per_atom": 0, "magnetic_order_without_4f_moments": "none"}, "notes_on_the_results": {"notes": ["ε∞ is 8.58 and ε₀ is 18.2, and 1/ε∞ − 1/ε₀, as a mean over directions, is 0.0616. The longitudinal polar modes that screen most lie between 22 and 39 meV.", "Electrons, at Γ: the conductivity mass is 0.44, and α uses ⟨√m⟩² = 0.47. Summed over the polar modes, α is 0.89, and with a mean phonon of 32 meV the length √(ħ/2mω) is 16.0 Å. The polaron is bound by 28.3 meV, and its mass is 0.52. With the band's anisotropy, the coupling is taken to add to the polaron's mass as α = 0.98 would in a round band. By direction and band, the masses run from about 0.33 to 1.1 or more, so one mass stands for them only roughly.", "Holes, at Γ: the conductivity mass is 0.55, and α uses ⟨√m⟩² = 0.68. Summed over the polar modes, α is 1.06, and with a mean phonon of 32 meV the length √(ħ/2mω) is 13.3 Å. The polaron is bound by 34.0 meV, and its mass is 0.71. With the band's anisotropy, the coupling is taken to add to the polaron's mass as α = 1.43 would in a round band. By direction and band, the masses run from about 0.23 to 1.7 or more, so one mass stands for them only roughly.", "With so narrow a calculated gap, ε∞ and a light band's mass can be far off, and the polarons' values with them."]}, "run_times": {"this_property": ["Our DFT code, r²SCAN DFPT Γ-point phonons, permittivity and Born charges with their ground state (16 atoms, 72 k-points, 640-point k-mesh for the field's response in a reduced basis): 15 min on 16 vCPUs (AMD EPYC).", "Our DFT code, r²SCAN single point with band energies (16 atoms, 36 k-points, bands at 105 k-points): 12 s on 16 vCPUs (AMD EPYC).", "Our DFT code, r²SCAN single point with band energies (16 atoms, 36 k-points, bands at 6 k-points): 21 s on 4 vCPUs (Intel Xeon).", "Together these used 4.0 vCPU-hours."]}}